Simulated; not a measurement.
{"formula": "PrBS3", "space_group": "Pna2_1", "property": "large polarons", "method": {"name": "r²SCAN, by Fröhlich's model and Feynman's solution of it, from the band masses, the Born charges and the vibrations at Γ", "program": "our DFT code", "known_error": "In our tests on six simple semiconductors and halides, the electrons' coupling lay within 20% of the value that follows from measurements in five (listed by Devreese, arXiv:cond-mat/0004497) and was half of it in CuCl (whose measured phonon we took from memory), and holes, edges of d or f bands and compounds of Pb, Bi or Po weren't tested; none of those tests used our PAW files with 4f in the core."}, "notes": ["With 4f held in the core, the band edges are those of the other electrons, and the real crystal may have a 4f level between them.", "Masses are in electron masses, at the polar phonons' energy from each band edge, and α is the Fröhlich coupling. The model leaves out short-range forces, which can trap a carrier whatever its α.", "Here k is in the reciprocal vectors of the cell that is given.", "The remaining notes are on the crystal's structure and ground state.", "Pr is calculated as trivalent, with its 4f electrons held in the core, so their moment and levels are left out. Its PAW file is pslibrary's, regenerated with an added f projector that was set by agreement with VASP.", "The gap in r²SCAN is usually too narrow, but the 4f levels that are left out, above all Pr's and Tb's, can really lie inside a wide gap, and make the real one narrower still."], "structure": {"cell": {"a": 7.676, "b": 6.034, "c": 8.99}, "sites": [["Pr", "4a", 0.1144, 0.0713, 0], ["B", "4a", 0.146, 0.5963, 0.1715], ["S", "4a", -0.0017, 0.4039, 0.5133], ["S", "4a", 0.1725, 0.8348, 0.2937], ["S", "4a", 0.2041, 0.8665, 0.7022]], "relaxed_in": "r²SCAN", "starting_structure": "a measured one from the Crystallography Open Database"}, "values": {"electron_frohlich_coupling": null, "electron_polaron_binding_meV": null, "electron_polaron_mass_m_e": null, "hole_frohlich_coupling": null, "hole_polaron_binding_meV": null, "hole_polaron_mass_m_e": null, "mean_longitudinal_polar_phonon_meV": 30}, "ground_state": {"method": "r²SCAN", "program": "our DFT code", "energy_above_hull_meV_per_atom": 0, "magnetic_order_without_4f_moments": "none"}, "notes_on_the_results": {"notes": ["ε∞ is 6.08 and ε₀ is 13.6, and 1/ε∞ − 1/ε₀, as a mean over directions, is 0.0901. The longitudinal polar modes that screen most lie between 17 and 103 meV. One mean stands for them only roughly.", "Electrons, at a point near k = (0.25, 0.2, 0): the conductivity mass is 1.8, and α uses ⟨√m⟩² = 1.9. Summed over the polar modes, α is 2.78, and with a mean phonon of 30 meV the length √(ħ/2mω) is 8.2 Å. The polaron is bound by 85.6 meV, and its mass is 3.3. By direction and band, the masses run from about 1.1 to 3.4 or more, so one mass stands for them only roughly. None of these numbers for the electrons counts as a value, since in r²SCAN another valley at the zone-boundary point k = (0, 0.5, 0.5), or a flat stretch of the band, lies within 0.05 eV of their edge, and the model leaves that out.", "Holes, at the zone-boundary point k = (0, 0.5, 0.5): the conductivity mass is 2.1, and α uses ⟨√m⟩² = 2.2, over 2 bands. Summed over the polar modes, α is 2.99, and with a mean phonon of 29 meV the length √(ħ/2mω) is 7.7 Å. The polaron is bound by 91.8 meV, and its mass is 4.2. The bands' mixing, which is left out, would make the polaron heavier. By direction and band, the masses run from about 0.83 to 5.2 or more, so one mass stands for them only roughly. None of these numbers for the holes counts as a value, since in r²SCAN another valley at Γ, or a flat stretch of the band, lies within 0.05 eV of their edge, and the model leaves that out."]}, "run_times": {"this_property": ["Our DFT code, r²SCAN DFPT Γ-point phonons, permittivity and Born charges with their ground state (20 atoms, 54 k-points, 96-point k-mesh for the field's response in a reduced basis): 11 min on 16 vCPUs (AMD EPYC).", "Our DFT code, r²SCAN single point with band energies, 2 runs (20 atoms, 24 k-points): 17 s (bands at 56 k-points) and 26 s (bands at 196 k-points) on 16 vCPUs (AMD EPYC).", "Our DFT code, r²SCAN single point with band energies, 4 runs (20 atoms, 24 k-points): from 15 s (bands at 4 k-points) to 24 s (bands at 14 k-points) on 4 vCPUs (AMD EPYC), summing to 78 s.", "Together these used 3.3 vCPU-hours."]}}